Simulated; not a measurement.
{"formula": "CdZn4S5", "space_group": "P3m1", "property": "electronic permittivity and Born charges", "method": {"name": "HSE06 perturbation theory, with the ions held, on the structure from r²SCAN", "program": "dft", "known_error": "In our tests of HSE06 on 19 crystals without moments, the electronic permittivity was typically 2% from the measured one, and at worst 35% too low."}, "notes": ["Those differ slightly, which adds to the error of any difference between the runs, and can by itself fail a check.", "The indices and the reflectance, at normal incidence, hold well below the gap and above the vibrations, and the polarisability is by Clausius and Mossotti's relation. A single permittivity is a mean over directions, and the single index and the reflectance follow from the mean electronic permittivity. The principal indices are listed lowest first, and the birefringence is their spread.", "Tensors have x along a and y in the plane of a and b, and a Born tensor is that of the atom at its site's listed position, with a row for each direction of the field. An element's sites are numbered in the structure's order.", "The structure's stability wasn't tested in HSE06.", "The remaining notes are on the crystal's structure and ground state.", "The gap in r²SCAN is typically 20 to 30% too narrow, by our tests."], "caution": "Some of these results are doubtful; see the notes after them.", "values": {"electronic_permittivity": 5.14, "refractive_index": 2.27, "principal_refractive_indices": [2.253, 2.253, 2.294], "birefringence": 0.041, "reflectance_below_the_gap": 0.15, "electronic_polarisability_Å3_per_formula_unit": 28.6, "electronic_permittivity_tensor": [[5.07, 0, 0], [0, 5.07, 0], [0, 0, 5.26]], "born_charges_e": [{"site": "Cd1", "mean": 2.03, "tensor": [[1.97, 0, 0], [0, 1.97, 0], [0, 0, 2.15]]}, {"site": "Cd2", "mean": 2.04, "tensor": [[1.98, 0, 0], [0, 1.98, 0], [0, 0, 2.16]]}, {"site": "Zn1", "mean": 2.03, "tensor": [[2.0, 0, 0], [0, 2.0, 0], [0, 0, 2.1]]}, {"site": "Zn2", "mean": 2.03, "tensor": [[2.0, 0, 0], [0, 2.0, 0], [0, 0, 2.11]]}, {"site": "Zn3", "mean": 2.03, "tensor": [[2.0, 0, 0], [0, 2.0, 0], [0, 0, 2.1]]}, {"site": "Zn4", "mean": 2.02, "tensor": [[2.0, 0, 0], [0, 2.0, 0], [0, 0, 2.06]]}, {"site": "Zn5", "mean": 2.02, "tensor": [[2.02, 0, 0], [0, 2.02, 0], [0, 0, 2.01]]}, {"site": "Zn6", "mean": 2.03, "tensor": [[2.0, 0, 0], [0, 2.0, 0], [0, 0, 2.11]]}, {"site": "Zn7", "mean": 2.03, "tensor": [[2.0, 0, 0], [0, 2.0, 0], [0, 0, 2.11]]}, {"site": "Zn8", "mean": 2.04, "tensor": [[1.98, 0, 0], [0, 1.98, 0], [0, 0, 2.16]]}, {"site": "S1", "mean": -2.03, "tensor": [[-2.06, 0, 0], [0, -2.06, 0], [0, 0, -1.98]]}, {"site": "S2", "mean": -2.03, "tensor": [[-2.04, 0, 0], [0, -2.04, 0], [0, 0, -2.02]]}, {"site": "S3", "mean": -2.03, "tensor": [[-2.0, 0, 0], [0, -2.0, 0], [0, 0, -2.11]]}, {"site": "S4", "mean": -2.03, "tensor": [[-2.0, 0, 0], [0, -2.0, 0], [0, 0, -2.11]]}, {"site": "S5", "mean": -2.03, "tensor": [[-2.01, 0, 0], [0, -2.01, 0], [0, 0, -2.07]]}, {"site": "S6", "mean": -2.02, "tensor": [[-1.92, 0, 0], [0, -1.92, 0], [0, 0, -2.23]]}, {"site": "S7", "mean": -2.04, "tensor": [[-2.0, 0, 0], [0, -2.0, 0], [0, 0, -2.1]]}, {"site": "S8", "mean": -2.04, "tensor": [[-2.0, 0, 0], [0, -2.0, 0], [0, 0, -2.11]]}, {"site": "S9", "mean": -2.04, "tensor": [[-2.0, 0, 0], [0, -2.0, 0], [0, 0, -2.11]]}, {"site": "S10", "mean": -2.02, "tensor": [[-1.91, 0, 0], [0, -1.91, 0], [0, 0, -2.23]]}]}, "measured": ["Measured on Cd0.2Zn0.8S (alloy): electronic permittivity 5.1 (infrared reflection)."], "structure": {"cell": {"a": 3.864, "c": 31.972}, "sites": [["Cd", "1a", 0, 0, 0], ["Cd", "1a", 0, 0, 0.2094], ["Zn", "1a", 0, 0, 0.4092], ["Zn", "1a", 0, 0, 0.6029], ["Zn", "1a", 0, 0, 0.7966], ["Zn", "1b", "1/3", "2/3", 0.1027], ["Zn", "1b", "1/3", "2/3", 0.3123], ["Zn", "1b", "1/3", "2/3", 0.506], ["Zn", "1b", "1/3", "2/3", 0.6998], ["Zn", "1b", "1/3", "2/3", 0.8932], ["S", "1a", 0, 0, 0.0791], ["S", "1a", 0, 0, 0.2885], ["S", "1a", 0, 0, 0.4822], ["S", "1a", 0, 0, 0.676], ["S", "1a", 0, 0, 0.8697], ["S", "1b", "1/3", "2/3", 0.1754], ["S", "1b", "1/3", "2/3", 0.3854], ["S", "1b", "1/3", "2/3", 0.5791], ["S", "1b", "1/3", "2/3", 0.7728], ["S", "1b", "1/3", "2/3", 0.9659]], "relaxed_in": "r²SCAN", "starting_structure": "a calculated one from the Materials Project"}, "ground_state": {"method": "r²SCAN", "program": "dft", "energy_above_hull_meV_per_atom": 23, "magnetic_order": "none"}, "notes_on_the_results": {"notes": ["The field's k-mesh was a little too coarse. So HSE06's response is corrected by two thirds of the change that r²SCAN shows from that mesh to a converged one, since HSE06's electronic permittivity changed by about that share in our tests. Uncorrected, the mean electronic permittivity is 5.08."]}, "run_times": {"this_property": ["HSE06 single point (20 atoms, 25 k-points): 34 s on 16 vCPUs (AMD EPYC).", "HSE06 DFPT permittivity and Born charges with their ground state (20 atoms, 25 k-points): 8.1 min on 32 vCPUs (AMD EPYC).", "r²SCAN DFPT permittivity and Born charges with their ground state (20 atoms, 25 k-points): 70 s on 16 vCPUs (AMD EPYC).", "r²SCAN DFPT permittivity and Born charges with their ground state (20 atoms, 49 k-points, further k-points of its own for the field's response): 84 s on 16 vCPUs (AMD EPYC).", "Together these used 5.2 vCPU-hours."]}}